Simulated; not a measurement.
{"material": "amorphous Zr₅₀Hf₃₅Al₁₅ oxynitride with 16% N", "family": "amorphous high-κ oxides", "design": {"base": "Zr", "second": "Al", "second_percent": 15, "third": "Hf", "third_percent": 35, "fourth": null, "fourth_percent": 0, "nitrogen": 16}, "nominal_atomic_percent": {"Al": 5.39, "Hf": 12.58, "N": 10.25, "O": 53.81, "Zr": 17.97}, "method": "One cell of this glass, which learned potentials quenched from the melt and DFT then relaxed. One cell's values scatter about the glass's. Springs kept the hot anions from pairing. So fast a quench leaves more disorder than a real glass has, and the composition may really crystallise or unmix. VASP then calculated the cells in r²SCAN+rVV10 at one k-point, without spin. A cell counts as relaxed if no force is over 0.15 eV/Å. A learned potential proposes how the ions follow a strain or a field, and directions in which it slides are pinned. That can leave one cell's modulus a fifth too high. The moduli are Voigt's averages, an upper bound. Neighbours are counted within 1.32 times the cation's usual distance to its three nearest anions, and their means are over the cations. The mean bond length averages each kind of bond's median. The formation energy is from the elements' crystals and molecules, whose runs had their own cutoff and k-meshes, with no correction. The electrons' responses are plain r²SCAN's. The spectrum is of independent electrons on a finer mesh, with the empty bands raised by HSE06's shift. Tauc's line is fitted where α is 30,000 to 200,000 per cm, and no gap is given where it ends well below the cells' lowest transitions. The index is at 633 nm, from ε∞ in a finite field, with that spectrum's dispersion.", "check_against_measurements": {"summary": "Against measurements on dense films and bulk glasses of oxides and oxynitrides, this method's mean error, and its root-mean-square error in a change, were: density 1% low and 5% (45 cases); Young's modulus 18% low and 21% (29 cases); index 1% high and 3% (34 cases); dielectric constant κ 3% low and 37% (76 cases); Tauc gap 13% low and 23% (31 cases, and 1 with no value). Over amorphous materials of all sorts, they were 1% high and 2% for 50 bond lengths, and 1% high and 13% for 53 coordination numbers. No formation energy or thermal conductivity was compared.", "properties": {"density": {"bar": "met", "least_change_taken_as_resolved": "12%"}, "Young's modulus": {"bar": "missed, with an error in a change of 21% (23% among films), against a bar of 11% and 64% for predicting no change", "least_change_taken_as_resolved": "26%"}, "refractive index": {"bar": "missed, with an error in a change of 4.1% among films, against a bar of 3.5% and 19% for predicting no change", "least_change_taken_as_resolved": "7%"}, "dielectric constant κ": {"bar": "missed, with an error in a change of 37% (45% among films), against a bar of 15% and 90% for predicting no change", "least_change_taken_as_resolved": "57%"}, "Tauc gap": {"bar": "missed, with an error in a change of 23%, against a bar of 9% and 39% for predicting no change", "least_change_taken_as_resolved": "26%"}, "mean bond length": {"bar": "missed, with an error in a change of 2.7% among films, against a bar of 2% and 22% for predicting no change", "least_change_taken_as_resolved": "4%"}, "mean coordination number": {"bar": "missed, with an error in a change of 13% (15% among films), against a bar of 10% and 69% for predicting no change", "least_change_taken_as_resolved": "17%"}}}, "known_limit": "In the comparison with measurements, five of nine films with much La or Zr had a calculated κ of 1.6 to 1.8 times the measured one, though two of LaLuO₃ had a third too little. So a rise in κ that comes from adding either may not be real.", "atoms_in_the_cell": {"Al": 6, "Hf": 13, "N": 10, "O": 56, "Zr": 18}, "density_g_per_cm3": 6.659, "youngs_modulus_gpa": 148.212, "mean_coordination": 5.919, "mean_bond_length_angstrom": 2.088, "formation_energy_ev_per_atom": -3.285, "static_dielectric_constant": 20.974, "refractive_index": 2.201, "tauc_gap_ev": 3.838, "bulk_modulus_gpa": 148.892, "shear_modulus_gpa": 55.548, "electronic_dielectric_constant": 4.64, "hse06_gap_between_levels_at_gamma_ev": 4.033, "failures": [], "structure_from_the_learned_potential": {"cubic_cell_side_angstrom": 10.874, "positions_angstrom": {"Al": [[2.308, 6.961, 10.448], [9.926, 6.973, 5.467], [0.059, 4.73, 3.843], [7.609, 9.749, 2.412], [7.306, 1.069, 7.614], [10.81, 10.171, 1.157]], "Hf": [[4.654, 0.197, 9.494], [3.341, 3.94, 3.522], [5.109, 0.671, 2.37], [2.1, 6.942, 5.724], [9.38, 1.797, 2.557], [7.566, 0.977, 4.692], [3.544, 4.675, 8.535], [6.87, 8.811, 5.81], [8.554, 0.298, 10.501], [1.66, 10.493, 7.08], [1.272, 1.493, 9.628], [6.498, 4.301, 3.175], [6.091, 5.294, 0.336]], "N": [[5.56, 1.215, 7.989], [3.668, 6.194, 6.658], [10.616, 9.789, 7.265], [9.56, 0.86, 4.389], [2.677, 8.732, 6.689], [10.743, 10.764, 10.233], [2.811, 7.901, 3.997], [5.475, 3.575, 1.693], [4.847, 5.606, 3.723], [4.859, 9.07, 9.536]], "O": [[6.289, 7.308, 7.176], [7.231, 5.226, 5.827], [5.483, 8.388, 4.356], [9.499, 5.553, 4.556], [8.822, 2.232, 0.542], [8.48, 1.533, 8.827], [7.889, 9.682, 4.151], [1.116, 10.59, 4.998], [0.959, 1.635, 7.549], [3.217, 0.577, 6.049], [5.181, 9.549, 6.65], [0.279, 6.572, 6.672], [1.747, 5.151, 4.43], [6.942, 6.836, 9.965], [1.582, 5.339, 10.299], [1.267, 9.764, 2.264], [5.487, 0.557, 4.626], [9.305, 6.977, 8.62], [3.635, 3.488, 6.655], [7.754, 10.622, 6.481], [3.082, 2.739, 9.367], [8.028, 3.059, 3.888], [10.54, 8.276, 0.989], [4.401, 4.619, 10.41], [3.511, 2.057, 2.605], [0.925, 7.585, 9.422], [8.357, 9.271, 9.779], [5.358, 7.059, 1.007], [2.663, 7.385, 1.239], [6.585, 0.025, 10.535], [0.254, 0.984, 2.061], [9.102, 4.463, 7.822], [1.66, 2.351, 0.562], [5.838, 9.645, 1.879], [7.911, 8.162, 1.607], [2.602, 0.047, 8.92], [10.799, 8.091, 4.389], [9.808, 5.238, 10.733], [5.217, 3.298, 4.701], [9.042, 10.565, 1.581], [7.604, 5.409, 1.858], [4.321, 1.001, 0.466], [7.422, 2.309, 6.314], [5.568, 4.805, 7.946], [2.53, 4.395, 1.775], [7.178, 0.899, 2.643], [2.089, 2.538, 4.486], [0.068, 3.241, 9.704], [10.674, 3.578, 5.397], [1.548, 4.612, 7.732], [3.499, 6.682, 9.21], [3.551, 10.5, 3.199], [0.055, 5.99, 2.326], [7.27, 4.399, 9.793], [10.551, 3.515, 2.578], [8.706, 8.038, 6.016]], "Zr": [[6.384, 8.685, 10.789], [10.233, 8.908, 9.043], [7.46, 5.942, 8.234], [4.351, 7.976, 7.827], [3.682, 2.982, 0.543], [0.662, 4.13, 0.796], [1.801, 0.746, 3.338], [9.255, 6.706, 1.277], [8.71, 3.885, 5.779], [1.501, 3.117, 6.353], [0.097, 5.746, 8.71], [5.174, 5.077, 5.947], [3.846, 9.593, 5.056], [4.504, 7.405, 2.818], [8.919, 3.349, 9.729], [4.761, 1.772, 6.22], [1.233, 7.83, 2.626], [9.965, 9.895, 5.297]]}}, "structure_relaxed_by_dft": {"cubic_cell_side_angstrom": 10.877, "positions_angstrom": {"Al": [[2.308, 6.957, 10.443], [9.916, 6.966, 5.466], [0.056, 4.727, 3.846], [7.606, 9.751, 2.416], [7.311, 1.066, 7.618], [10.807, 10.176, 1.162]], "Hf": [[4.645, 0.214, 9.5], [3.344, 3.942, 3.528], [5.114, 0.679, 2.372], [2.085, 6.944, 5.733], [9.372, 1.794, 2.555], [7.562, 0.967, 4.701], [3.553, 4.68, 8.542], [6.866, 8.811, 5.809], [8.551, 0.298, 10.501], [1.669, 10.499, 7.093], [1.259, 1.5, 9.625], [6.507, 4.293, 3.154], [6.091, 5.318, 0.309]], "N": [[5.561, 1.217, 7.982], [3.655, 6.191, 6.678], [10.629, 9.787, 7.276], [9.56, 0.86, 4.403], [2.689, 8.733, 6.689], [10.737, 10.766, 10.233], [2.809, 7.911, 3.996], [5.476, 3.562, 1.686], [4.867, 5.619, 3.717], [4.842, 9.085, 9.54]], "O": [[6.266, 7.284, 7.135], [7.29, 5.236, 5.944], [5.484, 8.414, 4.346], [9.488, 5.54, 4.557], [8.825, 2.225, 0.544], [8.481, 1.527, 8.833], [7.886, 9.689, 4.159], [1.133, 10.591, 5.004], [0.955, 1.64, 7.555], [3.228, 0.589, 6.063], [5.194, 9.559, 6.649], [0.264, 6.55, 6.665], [1.751, 5.147, 4.42], [6.899, 6.852, 9.924], [1.59, 5.33, 10.303], [1.285, 9.774, 2.242], [5.477, 0.571, 4.618], [9.297, 6.963, 8.62], [3.634, 3.498, 6.659], [7.761, 10.62, 6.488], [3.09, 2.728, 9.365], [8.024, 3.046, 3.897], [10.535, 8.283, 1.007], [4.407, 4.621, 10.416], [3.507, 2.06, 2.601], [0.919, 7.568, 9.422], [8.352, 9.265, 9.783], [5.353, 7.067, 0.995], [2.658, 7.385, 1.23], [6.58, 0.016, 10.526], [0.244, 0.98, 2.064], [9.14, 4.444, 7.833], [1.649, 2.347, 0.554], [5.839, 9.655, 1.884], [7.91, 8.161, 1.621], [2.593, 0.053, 8.942], [10.811, 8.077, 4.391], [9.808, 5.234, 10.74], [5.228, 3.34, 4.701], [9.035, 10.565, 1.583], [7.602, 5.414, 1.835], [4.339, 1.011, 0.468], [7.417, 2.302, 6.322], [5.56, 4.805, 7.951], [2.53, 4.393, 1.783], [7.186, 0.895, 2.646], [2.099, 2.538, 4.488], [0.072, 3.27, 9.701], [10.693, 3.587, 5.397], [1.557, 4.618, 7.736], [3.514, 6.682, 9.223], [3.555, 10.506, 3.192], [0.055, 5.985, 2.331], [7.284, 4.416, 9.784], [10.555, 3.509, 2.587], [8.712, 8.046, 6.019]], "Zr": [[6.38, 8.687, 10.783], [10.23, 8.89, 9.054], [7.473, 5.92, 8.204], [4.352, 7.982, 7.831], [3.678, 2.985, 0.541], [0.663, 4.133, 0.802], [1.809, 0.748, 3.326], [9.25, 6.697, 1.29], [8.731, 3.863, 5.79], [1.515, 3.12, 6.357], [0.087, 5.705, 8.716], [5.197, 5.138, 5.949], [3.85, 9.62, 5.057], [4.506, 7.432, 2.816], [8.919, 3.343, 9.74], [4.776, 1.799, 6.219], [1.231, 7.836, 2.614], [9.964, 9.889, 5.314]]}}, "run_times": ["melt and quench on the learned potential PET-MAD-S 1.6 (with VASP's single points, to correct its pressure), 6 runs (98 to 103 atoms): 5,495 to 7,495 s each on 4 vCPUs (AMD EPYC, Intel Xeon).", "r²SCAN+rVV10 relaxation in VASP, 6 runs (98 to 103 atoms): 269 to 855 s each on 16 vCPUs (AMD EPYC, Intel Xeon).", "r²SCAN response to a field in VASP, 4 runs (100 to 103 atoms): 1,135 to 2,203 s each on 16 vCPUs (AMD EPYC, Intel Xeon).", "r²SCAN+rVV10 force constants in VASP, 4 runs (100 to 103 atoms): 586 to 879 s each on 16 vCPUs (AMD EPYC).", "r²SCAN+rVV10 elastic constants in VASP, 6 runs (98 to 103 atoms): 879 to 1,392 s each on 16 vCPUs (AMD EPYC, Intel Xeon).", "HSE06 levels in VASP, 4 runs (100 to 103 atoms): 196 to 322 s each on 16 vCPUs (AMD EPYC, Intel Xeon).", "r²SCAN optical spectrum in VASP, 4 runs (100 to 103 atoms): 605 to 1,162 s each on 16 vCPUs (AMD EPYC)."]}